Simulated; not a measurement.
{"series": "A molecule breaks one of a surface atom's bonds (the etchant: HF; the proton's relay: a group of the surface; the surface: amorphous Si₃N₄ with 4.3 NH₂ and 4.3 NH per nm²; the site: 3; the bond: to *N (a back bond); the atom's bonds to the solid: 3)", "what_changes": "the atom's end groups", "about": "These values are gathered from the members' own records, and the series may have further members that aren't given here. A pair of members is compared in the methods that have both. The methods disagree on it if two put it in opposite orders, each by more than any stated margin, and it's otherwise too close to tell if one is within that margin. Signs are counted likewise. A percentage is null where the mean size is within the margin. Agreement between methods doesn't show that they're right.", "quantities": [{"quantity": "the adsorption energy, in eV", "methods_and_checks": ["Plane-wave PAW DFT on slabs in VASP 6.6.1, with no zero-point terms. A learned potential proposed the structures, r²SCAN+rVV10 converged them, and any other method is a single point on those. Where 17 saddles from the same search were set against experiments, mostly for small molecules on silicon and metals, r²SCAN+rVV10's energy from the gas was off by 0.38 eV on average (70% of their mean size), and too low in 16. Against seven measured activation energies of eliminations from silanes, halodisilanes and germanes in the gas, r²SCAN+rVV10 with zero-point terms was off by 0.18 eV on average (8%), and missed our mark on the changes between like reactions (0.28 eV off, or about 100% of their mean size). On those molecules ωB97M-V (7%) and CCSD(T) (5%) met our marks. The highest step of one atom's removal didn't predict the measured activation energies of eight whole etches of Si and SiO₂, and missed our mark. Three of those, all by halogens or their atoms, had a stage for which no path to a stable product was found, and the other five were off by 0.8 eV on average (about 80%). These checks, and any counts of repeated searches, are from calculations in our DFT code, another code. The quickest 26 of 28 steps that were searched afresh in both codes had the same sort of outcome, though in one a search found only a part of the path. Their r²SCAN+rVV10 barriers and other energies differed by a mean 0.018 eV (under 2%), and by at most 0.05 eV but for two reaction energies (0.13 and 0.28 eV), whose searches probably found different products. The other 2 weren't compared. RPBE has no dispersion term, so can put a state that dispersion binds, as it does a large adsorbed molecule, far too high. The methods' agreement is therefore also counted without it."], "members": [{"member": "(NH₂)", "note": "Its own record lists a doubt. Its path starts with one bond already parted, for which no saddle was located.", "r²SCAN+rVV10": -1.01, "HSE06-D3(BJ)": -0.94, "rev-vdW-DF2": -0.97, "RPBE": -0.64}, {"member": "F", "note": "Its own record lists a doubt. Its path starts with one bond already parted, for which no saddle was located. In its adsorbed complex a proton is shared or has passed to a base.", "r²SCAN+rVV10": -0.89, "HSE06-D3(BJ)": -0.8, "rev-vdW-DF2": -0.86, "RPBE": -0.48}], "agreement": {"margin": 0.03, "all methods but RPBE": {"on_each_member's_sign": {"agree": 2, "disagree": 0}, "on_each_pair's_order": {"agree": 1, "disagree": 0}}, "all methods": {"on_each_member's_sign": {"agree": 2, "disagree": 0}, "on_each_pair's_order": {"agree": 1, "disagree": 0}}, "HSE06-D3(BJ) against r²SCAN+rVV10": {"on_each_member's_sign": {"agree": 2, "disagree": 0}, "on_each_pair's_order": {"agree": 1, "disagree": 0}, "mean_difference": 0.08, "mean_absolute_difference_as_percent_of_the_mean_size": 8.4, "mean_absolute_difference_in_changes_between_members_as_percent_of_their_mean_size": 16.7}, "rev-vdW-DF2 against r²SCAN+rVV10": {"on_each_member's_sign": {"agree": 2, "disagree": 0}, "on_each_pair's_order": {"agree": 1, "disagree": 0}, "mean_difference": 0.035, "mean_absolute_difference_as_percent_of_the_mean_size": 3.7, "mean_absolute_difference_in_changes_between_members_as_percent_of_their_mean_size": 8.3}, "RPBE against r²SCAN+rVV10": {"on_each_member's_sign": {"agree": 2, "disagree": 0}, "on_each_pair's_order": {"agree": 1, "disagree": 0}, "mean_difference": 0.39, "mean_absolute_difference_as_percent_of_the_mean_size": 41.1, "mean_absolute_difference_in_changes_between_members_as_percent_of_their_mean_size": 33.3}}}, {"quantity": "the reaction energy, in eV", "methods_and_checks": ["Plane-wave PAW DFT on slabs in VASP 6.6.1, with no zero-point terms. A learned potential proposed the structures, r²SCAN+rVV10 converged them, and any other method is a single point on those. Where 17 saddles from the same search were set against experiments, mostly for small molecules on silicon and metals, r²SCAN+rVV10's energy from the gas was off by 0.38 eV on average (70% of their mean size), and too low in 16. Against seven measured activation energies of eliminations from silanes, halodisilanes and germanes in the gas, r²SCAN+rVV10 with zero-point terms was off by 0.18 eV on average (8%), and missed our mark on the changes between like reactions (0.28 eV off, or about 100% of their mean size). On those molecules ωB97M-V (7%) and CCSD(T) (5%) met our marks. The highest step of one atom's removal didn't predict the measured activation energies of eight whole etches of Si and SiO₂, and missed our mark. Three of those, all by halogens or their atoms, had a stage for which no path to a stable product was found, and the other five were off by 0.8 eV on average (about 80%). These checks, and any counts of repeated searches, are from calculations in our DFT code, another code. The quickest 26 of 28 steps that were searched afresh in both codes had the same sort of outcome, though in one a search found only a part of the path. Their r²SCAN+rVV10 barriers and other energies differed by a mean 0.018 eV (under 2%), and by at most 0.05 eV but for two reaction energies (0.13 and 0.28 eV), whose searches probably found different products. The other 2 weren't compared. RPBE has no dispersion term, so can put a state that dispersion binds, as it does a large adsorbed molecule, far too high. The methods' agreement is therefore also counted without it."], "members": [{"member": "(NH₂)", "note": "Its own record lists a doubt. It's to the lowest product found. The path's own is -1.22 eV in r²SCAN+rVV10.", "r²SCAN+rVV10": -1.29, "HSE06-D3(BJ)": -1.11, "rev-vdW-DF2": -1.09, "RPBE": -0.64}, {"member": "F", "note": "Its own record lists a doubt. In its adsorbed complex a proton is shared or has passed to a base.", "r²SCAN+rVV10": -1.23, "HSE06-D3(BJ)": -1.06, "rev-vdW-DF2": -1.04, "RPBE": -0.6}], "agreement": {"margin": 0.03, "all methods but RPBE": {"on_each_member's_sign": {"agree": 2, "disagree": 0}, "on_each_pair's_order": {"agree": 1, "disagree": 0}}, "all methods": {"on_each_member's_sign": {"agree": 2, "disagree": 0}, "on_each_pair's_order": {"agree": 1, "disagree": 0}}, "HSE06-D3(BJ) against r²SCAN+rVV10": {"on_each_member's_sign": {"agree": 2, "disagree": 0}, "on_each_pair's_order": {"agree": 1, "disagree": 0}, "mean_difference": 0.175, "mean_absolute_difference_as_percent_of_the_mean_size": 13.9, "mean_absolute_difference_in_changes_between_members_as_percent_of_their_mean_size": 16.7}, "rev-vdW-DF2 against r²SCAN+rVV10": {"on_each_member's_sign": {"agree": 2, "disagree": 0}, "on_each_pair's_order": {"agree": 1, "disagree": 0}, "mean_difference": 0.195, "mean_absolute_difference_as_percent_of_the_mean_size": 15.5, "mean_absolute_difference_in_changes_between_members_as_percent_of_their_mean_size": 16.7}, "RPBE against r²SCAN+rVV10": {"on_each_member's_sign": {"agree": 2, "disagree": 0}, "on_each_pair's_order": {"agree": 1, "disagree": 0}, "mean_difference": 0.64, "mean_absolute_difference_as_percent_of_the_mean_size": 50.8, "mean_absolute_difference_in_changes_between_members_as_percent_of_their_mean_size": 33.3}}}]}